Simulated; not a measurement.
{"material": "amorphous TaYO₄ on monolayer WSe₂", "family": "amorphous insulators on monolayer channels", "design": {"channel": "WSe2", "host": "Y", "guest": "Ta", "share": 0.5, "nitrogen": 0}, "what": "one cell of amorphous TaYO₄", "formula": "Ta16Y16O64", "method": "Quenched from the melt with the learned potential PET-MAD, which also gave the vibrations, and relaxed with its cell in r²SCAN (our DFT code). The gap with vibrations is from one snapshot, so its difference from the gap at rest is noisy. A gap is at Γ. It passes over one filled level for every 20 anions, and up to as many empty ones that are spread over fewer than ten atoms. The optical permittivity is from r²SCAN in VASP.", "check_against_measurements": {"summary": "This method failed its check, against 20 barriers for holes by photoemission on MoS₂ and WS₂ of one or more layers. A change of insulator was 1.31 eV off (root mean square), where 0.5 was allowed and predicting no change gives 1.28. The values were 1.0 eV off, and the worst, one each of TiO₂ and ZnO, 2.5 eV. Three changes of channel on silica were 0.95 eV off, against 0.57. Six conduction edges by internal photoemission were from 0.4 eV too low to 1.4 eV too high. These figures are from before hydrogen was tethered to the anions in the melt. The channel's gap, which the barrier for electrons subtracts, is unchecked, as are the density, the permittivity and the bonds.", "properties": {}}, "caveats": ["By our own rule, a cell is partly crystallised if its cations' strongest Bragg peak is over half a perfect crystal's. Glassy ones have 0.15 to 0.4 of it, and some lie between.", "The hybrid's gaps of these glasses can miss those of real films by about 2 eV either way. Silica's is 9.9 eV against a measured 8.9 (Afanas'ev and Stesmans, 2000)."], "quench_ps": 14.4, "partly_crystallised": false, "density_g_cm3": 6.134, "optical_permittivity_zz": 3.623, "gap_ev": {"r2scan": 4.217, "hse06": 5.28, "dielectric_dependent_pbe0": 6.288, "dielectric_dependent_pbe0_with_vibrations": 6.096}, "cations": {"Ta": {"anions_around": 5.375, "median_bond_angstrom": 1.952}, "Y": {"anions_around": 6.812, "median_bond_angstrom": 2.324}}, "largest_force_left_ev_angstrom": 0.046, "structure_from_learned_potential": {"lattice_angstrom": [[11.286, 0.0, 0.0], [0.0, 11.286, 0.0], [0.0, 0.0, 11.286]], "sites_fractional": [["O", 0.6705, 0.0221, 0.9855], ["Ta", 0.1841, 0.2412, 0.8374], ["O", 0.9369, 0.4911, 0.1371], ["O", 0.369, 0.4542, 0.7481], ["Y", 0.3838, 0.3336, 0.2838], ["O", 0.8749, 0.4612, 0.8676], ["O", 0.4539, 0.7389, 0.6006], ["Y", 0.167, 0.4283, 0.4691], ["O", 0.0825, 0.85, 0.4458], ["O", 0.5243, 0.478, 0.3102], ["O", 0.2732, 0.2515, 0.1454], ["O", 0.7693, 0.4705, 0.3599], ["O", 0.9502, 0.7573, 0.7299], ["O", 0.3239, 0.272, 0.913], ["Ta", 0.8386, 0.8347, 0.819], ["Ta", 0.7754, 0.9427, 0.1002], ["O", 0.7104, 0.2944, 0.953], ["O", 0.479, 0.6752, 0.074], ["Y", 0.3719, 0.2212, 0.5724], ["O", 0.7183, 0.6693, 0.6581], ["O", 0.815, 0.6817, 0.2676], ["O", 0.4129, 0.0846, 0.2396], ["Y", 0.4525, 0.5712, 0.4875], ["Y", 0.4987, 0.3479, 0.8638], ["Ta", 0.7564, 0.5599, 0.7956], ["O", 0.2013, 0.8919, 0.6315], ["O", 0.1028, 0.5047, 0.648], ["O", 0.8245, 0.9133, 0.528], ["O", 0.6829, 0.0699, 0.6406], ["O", 0.6761, 0.0776, 0.2201], ["O", 0.6642, 0.8393, 0.1469], ["O", 0.8959, 0.9976, 0.7792], ["Y", 0.3325, 0.0915, 0.0409], ["Ta", 0.6599, 0.1848, 0.0612], ["O", 0.5323, 0.2042, 0.4354], ["Y", 0.593, 0.6857, 0.2319], ["O", 0.3646, 0.3947, 0.4864], ["O", 0.0114, 0.2579, 0.1886], ["Y", 0.9073, 0.8159, 0.3695], ["Y", 0.9687, 0.3743, 0.7248], ["O", 0.615, 0.461, 0.5413], ["O", 0.5588, 0.9341, 0.4108], ["O", 0.7779, 0.6913, 0.8951], ["O", 0.2204, 0.259, 0.3709], ["Y", 0.9013, 0.341, 0.0281], ["O", 0.1995, 0.2532, 0.6732], ["O", 0.6854, 0.8766, 0.7671], ["O", 0.8757, 0.954, 0.2362], ["Y", 0.8738, 0.1467, 0.285], ["Ta", 0.8531, 0.065, 0.6112], ["Y", 0.6262, 0.8485, 0.5768], ["O", 0.8486, 0.2274, 0.6788], ["O", 0.9023, 0.6443, 0.4857], ["Y", 0.6813, 0.2763, 0.5823], ["O", 0.2224, 0.6208, 0.4619], ["Ta", 0.2417, 0.6464, 0.2888], ["Y", 0.0831, 0.7053, 0.5892], ["O", 0.5248, 0.236, 0.7089], ["Ta", 0.5445, 0.0724, 0.3304], ["O", 0.8489, 0.1178, 0.0666], ["Ta", 0.1404, 0.0007, 0.4977], ["Ta", 0.1472, 0.1823, 0.2337], ["O", 0.4027, 0.685, 0.324], ["O", 0.1311, 0.4112, 0.8538], ["Y", 0.0106, 0.0485, 0.9566], ["Ta", 0.3485, 0.8305, 0.6916], ["O", 0.8875, 0.8821, 0.9843], ["Ta", 0.9322, 0.5533, 0.2854], ["Ta", 0.2347, 0.5338, 0.7888], ["Ta", 0.6614, 0.4155, 0.2338], ["O", 0.8154, 0.4675, 0.6457], ["O", 0.2407, 0.6807, 0.7026], ["O", 0.615, 0.4973, 0.8299], ["O", 0.0136, 0.2315, 0.8916], ["Ta", 0.3508, 0.7507, 0.0174], ["O", 0.0007, 0.4341, 0.3831], ["O", 0.3813, 0.9097, 0.0497], ["Y", 0.5811, 0.0476, 0.8013], ["O", 0.6737, 0.5279, 0.1255], ["O", 0.0678, 0.0772, 0.3538], ["O", 0.2371, 0.7311, 0.1418], ["O", 0.0591, 0.6662, 0.2909], ["Ta", 0.7462, 0.5726, 0.5149], ["O", 0.2551, 0.4872, 0.2642], ["O", 0.3734, 0.8059, 0.8498], ["O", 0.6357, 0.6817, 0.443], ["O", 0.2717, 0.611, 0.9286], ["O", 0.2913, 0.0632, 0.4912], ["O", 0.0276, 0.075, 0.5921], ["O", 0.7723, 0.2905, 0.1835], ["O", 0.5151, 0.1678, 0.9656], ["O", 0.8085, 0.1581, 0.4642], ["O", 0.1427, 0.0585, 0.1139], ["O", 0.4549, 0.9635, 0.6819], ["O", 0.1923, 0.0774, 0.8806], ["O", 0.5519, 0.2879, 0.1672]]}, "structure_after_r2scan": {"lattice_angstrom": [[11.257, -0.004, -0.199], [-0.004, 11.493, -0.079], [-0.199, -0.079, 11.182]], "sites_fractional": [["O", 0.6685, 0.0207, 0.9838], ["Ta", 0.1856, 0.2468, 0.8376], ["O", 0.9334, 0.4871, 0.1403], ["O", 0.3701, 0.4632, 0.7643], ["Y", 0.388, 0.334, 0.2879], ["O", 0.8767, 0.46, 0.8725], ["O", 0.4555, 0.7327, 0.6005], ["Y", 0.1724, 0.4306, 0.4724], ["O", 0.0699, 0.8505, 0.4423], ["O", 0.5275, 0.4739, 0.3101], ["O", 0.274, 0.2485, 0.151], ["O", 0.7706, 0.4728, 0.3596], ["O", 0.9555, 0.7638, 0.7266], ["O", 0.3269, 0.276, 0.917], ["Ta", 0.8414, 0.8347, 0.8154], ["Ta", 0.7763, 0.9428, 0.0981], ["O", 0.7087, 0.2886, 0.9495], ["O", 0.4765, 0.6847, 0.0728], ["Y", 0.363, 0.2187, 0.563], ["O", 0.7189, 0.6699, 0.66], ["O", 0.8132, 0.6768, 0.2645], ["O", 0.418, 0.0792, 0.2371], ["Y", 0.4574, 0.5694, 0.4868], ["Y", 0.5028, 0.3463, 0.8619], ["Ta", 0.7606, 0.5612, 0.799], ["O", 0.2012, 0.8854, 0.6287], ["O", 0.1044, 0.507, 0.6492], ["O", 0.8161, 0.9157, 0.5299], ["O", 0.6812, 0.0757, 0.6453], ["O", 0.6787, 0.0769, 0.2155], ["O", 0.6719, 0.8374, 0.1487], ["O", 0.8938, 0.0003, 0.7778], ["Y", 0.3334, 0.0961, 0.0413], ["Ta", 0.6605, 0.1825, 0.0597], ["O", 0.5279, 0.2049, 0.4331], ["Y", 0.5984, 0.6822, 0.228], ["O", 0.3697, 0.3976, 0.4918], ["O", 0.0148, 0.2575, 0.1925], ["Y", 0.8899, 0.8177, 0.3712], ["Y", 0.9692, 0.377, 0.7255], ["O", 0.6229, 0.4608, 0.5408], ["O", 0.5632, 0.937, 0.4081], ["O", 0.7871, 0.6953, 0.8951], ["O", 0.2308, 0.2557, 0.3803], ["Y", 0.9006, 0.3385, 0.0297], ["O", 0.1989, 0.258, 0.6717], ["O", 0.6871, 0.8785, 0.7646], ["O", 0.8779, 0.9563, 0.2378], ["Y", 0.8757, 0.1463, 0.2849], ["Ta", 0.8482, 0.066, 0.6122], ["Y", 0.6198, 0.8449, 0.5758], ["O", 0.8504, 0.2326, 0.668], ["O", 0.9034, 0.6455, 0.4831], ["Y", 0.673, 0.2713, 0.5789], ["O", 0.227, 0.619, 0.4623], ["Ta", 0.244, 0.6404, 0.2884], ["Y", 0.0829, 0.7054, 0.5838], ["O", 0.5182, 0.2356, 0.7046], ["Ta", 0.5521, 0.073, 0.3289], ["O", 0.8487, 0.1183, 0.0666], ["Ta", 0.1339, 0.9957, 0.5001], ["Ta", 0.1495, 0.1795, 0.2378], ["O", 0.4065, 0.6773, 0.3243], ["O", 0.1338, 0.4127, 0.8551], ["Y", 0.0103, 0.054, 0.9537], ["Ta", 0.3496, 0.8227, 0.6903], ["O", 0.8892, 0.8882, 0.9819], ["Ta", 0.9335, 0.5535, 0.2886], ["Ta", 0.2315, 0.5378, 0.7909], ["Ta", 0.6618, 0.4134, 0.2316], ["O", 0.8266, 0.4813, 0.6498], ["O", 0.244, 0.6783, 0.6989], ["O", 0.6214, 0.4936, 0.8288], ["O", 0.0148, 0.2358, 0.8924], ["Ta", 0.3433, 0.7558, 0.0191], ["O", 0.0017, 0.4367, 0.389], ["O", 0.3626, 0.9135, 0.0498], ["Y", 0.5778, 0.0458, 0.7991], ["O", 0.6661, 0.5227, 0.1213], ["O", 0.0681, 0.0803, 0.3563], ["O", 0.2356, 0.7307, 0.146], ["O", 0.0619, 0.6598, 0.2915], ["Ta", 0.7493, 0.5733, 0.5163], ["O", 0.2573, 0.4829, 0.2649], ["O", 0.3767, 0.8046, 0.8506], ["O", 0.6392, 0.6824, 0.4416], ["O", 0.2523, 0.6257, 0.9303], ["O", 0.2849, 0.0562, 0.4946], ["O", 0.0237, 0.0712, 0.5931], ["O", 0.7728, 0.2895, 0.1835], ["O", 0.5138, 0.1641, 0.9616], ["O", 0.7944, 0.1507, 0.4576], ["O", 0.1423, 0.0603, 0.1164], ["O", 0.4572, 0.9529, 0.677], ["O", 0.1911, 0.0857, 0.8804], ["O", 0.5525, 0.284, 0.1665]]}, "run_times": ["r²SCAN and HSE06 on the channel in our DFT code, 2 runs (3 to 12 atoms): 24 to 45 s each on 16 vCPUs (AMD EPYC, Intel Xeon).", "melt, quench and vibrations of the glass with PET-MAD, 6 runs (96 atoms): 1,339 to 1,531 s each on 4 vCPUs (AMD EPYC).", "r²SCAN relaxation of the glass in our DFT code, 6 runs (96 atoms): 94 to 526 s each on 16 vCPUs (AMD EPYC, Intel Xeon).", "levels of the glass in our DFT code, once with HSE06 and twice with dielectric-dependent PBE0, 6 runs (96 atoms): 187 to 313 s each on 16 vCPUs (AMD EPYC, Intel Xeon).", "melt and quench of the film with PET-MAD, 16 runs (126 atoms): 1,295 to 3,818 s each on 4 vCPUs (AMD EPYC).", "relaxation of the sheet on the film with PET-MAD and D3, 16 runs (162 atoms): 469 to 949 s each on 4 vCPUs (AMD EPYC).", "r²SCAN+rVV10 relaxation of the stack in our DFT code, 16 runs (162 atoms): 74 to 158 s each on 16 vCPUs (AMD EPYC)."]}